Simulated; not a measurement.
{"formula": "KGdP2O7·2H2O", "space_group": "P2_1/c", "property": "Mössbauer parameters", "of": {"nucleus": "155Gd"}, "method": {"name": "r²SCAN", "program": "dft", "known_error": "In our tests its isomer shifts missed 17 measured ones by 0.02 mm/s on average, of a range of 0.7."}, "notes": ["The parameters are for atoms at rest. Velocities are for the γ ray of 86.5 keV. The coupling is eQVzz, for the ground level's tabulated quadrupole moment Q of +1270 mb (Stone, IAEA, INDC(NDS)-0833, 2021).", "The isomer shift is against a source in SmPd₃, from the density at the nucleus by a straight line that is fitted to the measured shifts of 17 sites. Thirteen of those sites are in closely related silicides, and none is in an oxide. In our tests on three metals, Vzz was 0.4 to 1.6 times the measured one.", "Spin–orbit coupling is left out, which can move the gradients at and beside Gd. In our tests it moved some heavy elements' by next to nothing, and Bi's in Bi₂Se₃ by over half.", "The gradients are those of the magnetic state, whose order, uneven filling of the orbitals or slight distortion can give a site a gradient or an asymmetry that the structure's symmetry forbids.", "The remaining notes are on the crystal's structure and ground state.", "The gap in r²SCAN is typically 20 to 30% too narrow, by our tests.", "r²SCAN can choose the wrong magnetic order, or give one to a crystal that really has none."], "caution": "The crystal's structure or ground state is in some doubt; see the notes after the results.", "structure": {"cell": {"a": 7.76, "b": 10.511, "c": 10.23, "beta": 93}, "sites": [["K", "4e", 0.2485, 0.2213, 0.3485], ["Gd", "4e", 0.2482, 0.6187, 0.1685], ["H", "4e", 0.0366, 0.1918, 0.0422], ["H", "4e", 0.0778, 0.0776, 0.1321], ["H", "4e", 0.2089, 0.4923, 0.456], ["H", "4e", 0.3436, 0.605, 0.4576], ["P", "4e", 0.1082, 0.6044, 0.8331], ["P", "4e", 0.4686, 0.654, 0.8765], ["O", "4e", -0.011, 0.5142, 0.2121], ["O", "4e", 0.0854, 0.7121, 0.735], ["O", "4e", 0.075, 0.646, 0.9719], ["O", "4e", 0.1223, 0.1251, 0.0589], ["O", "4e", 0.2741, 0.5495, 0.4009], ["O", "4e", 0.3091, 0.5587, 0.8339], ["O", "4e", 0.3691, 0.076, 0.635], ["O", "4e", 0.4394, 0.6955, 0.016], ["O", "4e", 0.4586, 0.7354, 0.2816]], "relaxed_in": "r²SCAN", "starting_structure": "a calculated one from the Materials Project"}, "values": {"sites": {"Gd": {"isomer_shift_mm_per_s": 0.57, "quadrupole_coupling_mm_per_s": 3.27, "Vzz_1e21_V_per_m2": 7.43, "asymmetry": 0.32, "Vzz_axis": "at 68° to its shortest bond (to O)"}}}, "ground_state": {"method": "r²SCAN", "program": "dft", "energy_above_hull_meV_per_atom": 21, "magnetic_order": "ferromagnetic", "kind_of_order_is_decided_in_this_method": false}, "notes_on_the_results": {"notes": ["No hyperfine field is given, since in our tests at Eu and Gd its contact part was 3 to 8 times the whole measured field.", "The remaining notes are on the crystal's structure and ground state.", "Learned potentials relaxed some other structures of this formula and put them higher, and DFT didn't calculate them, so one may still be lower.", "The magnetic order is undecided, since the lowest states are too close to rank with confidence."]}, "run_times": {"this_property": ["r²SCAN single point with electric field gradients (68 atoms, 54 k-points, spin-polarised): 2.3 min on 16 vCPUs (AMD EPYC)."]}}